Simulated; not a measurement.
{"series": "2 F at the O vacancy of amorphous SiO₂ in a stack of amorphous HfO₂ on amorphous SiO₂, by its depth at interface 1, amorphous HfO₂ under amorphous SiO₂", "what_changes": "its depth, and with it the local bonds and strain, which differ from site to site", "about": "These values are gathered from the members' own records, and the series may have further members that aren't given here. A pair of members is compared in the methods that have both. The methods disagree on it if two put it in opposite orders, each by more than any stated margin, and it's otherwise too close to tell if one is within that margin. Signs are counted likewise. A percentage is null where the mean size is within the margin. Agreement between methods doesn't show that they're right.", "quantities": [{"quantity": "the binding energy against the free atoms or radicals, in eV, with the Fermi level at mid-gap in amorphous HfO₂", "methods_and_checks": ["Plane-wave PAW DFT, with waves that fade out about a cutoff of 510 eV and end at 561, the one k-point (¼, ¼, ¼) and 0.01 eV of Gaussian smearing. The meta-GGA r²SCAN and the screened hybrid HSE06 each relaxed all the atoms, at a fixed lattice. The learned potential PET-MAD proposed the forms. Each defect is in its lowest held charge, and a group such as OH is whole unless a note says otherwise. A layer's band edges are calculated apart, in the same functional on a k-mesh, and lined up by the potential at its inner atoms. They are the bulk material's, and lack a thin layer's confinement, though a monolayer's are those of the lone sheet. A crystal's have r²SCAN's shift from spin–orbit coupling, which nothing else has, and a glass's lie in the tails of its bands. Against 10 measured activation energies of H₂'s reaction with dangling bonds and of the H's loss, with zero-point terms, HSE06 was 0.35 eV off on average (16% of their size). That missed our marks, but beat predicting no change between like cases. The others' mean misses were: HISS 0.36 eV (17%), r²SCAN 0.39 eV (18%). At the Si and Ge of a channel, its barriers counted from H₂ in the gas were on average 0.33 eV too low (21%), and its energies to free an H atom 0.48 eV too high (18%). Some of the measured barriers count from H₂ dissolved in the oxide, which could move that first error by 0.1 eV (6%) either way. Those are all in Si, SiGe, SiC or SiO₂, and no other material's, passivant's or step's energy was checked. r²SCAN's anharmonic X–H stretches were on average 2.6% from 12 measured ones, some of them on free surfaces. That failed our check, as it did no better between like cases than predicting no change. Against 10 measured levels of dangling bonds at Si and SiC under SiO₂, HSE06 was 0.58 eV off on average (28% of the gap). That failed our check, as it did no better between like cases than predicting no change. On Si its +1/0 levels were on average 0.31 eV too low (28%), and its 0/−1 levels 0.13 eV too high (12%). On SiC those of a C adatom over a second-layer C, which may not be the measured centre, were 2.01 eV too high (62%). Against 46 measured levels of main-group defects in bulk crystals, placed in the middle of such stacks' channels, HSE06 gave a value for 43, and was 0.13 eV off on average (7% of the gap). That missed our marks, but beat predicting no change between like cases. Against 24 measured levels of transition metals placed likewise, HSE06 was 0.18 eV off on average (13% of the gap). That passed our check. Against 9 measured levels in insulators, which are less surely assigned, HSE06 gave a value for 7, and was 0.54 eV off on average (8% of the insulator's calculated gap), mostly too low. That missed our marks, but beat predicting no change between like cases. Against 36 measured valence offsets at insulators, HSE06 was 0.73 eV off on average (36% of their size), mostly too low. That missed our marks, but beat predicting no change between like cases. HSE06's isotropic hyperfine couplings were a median of 22% from 9 measured ones. That missed our marks, but beat predicting no change between like cases. For amorphous HfO₂ on amorphous SiO₂, the HSE06 barrier for holes from amorphous HfO₂ into amorphous SiO₂, as a mean over its interfaces, is 0.37 eV (36%) under the median of 2 laboratories' measurements."], "members": [{"member": "at a depth of -0.3 Å (O71, which was bonded to one Hf and one Si)", "note": "At mid-gap HSE06 has the charge +2 when bare, and 0 with the passivant. ", "HSE06": 9.86, "HISS": 9.88, "r²SCAN": 10.99}, {"member": "at a depth of 0.8 Å (O83, which was bonded to two Si and one Hf)", "note": "Bare: In r²SCAN charge +2 lies 1.98 eV lower, by its relaxation alone, once the defect has moved to a site nearby, which isn't counted here. ", "HSE06": 8.83, "HISS": 9.14, "r²SCAN": 9.49}, {"member": "at a depth of 1.5 Å (O44, which was bonded to one Hf and one Si)", "note": "At mid-gap HSE06 has the charge +2 when bare, and 0 with the passivant. ", "HSE06": 9.7, "HISS": 9.71, "r²SCAN": 10.79}, {"member": "at a depth of 5.5 Å (O168, which was bonded to two Si)", "HSE06": 9.23, "HISS": 9.53, "r²SCAN": 9.73}], "agreement": {"margin": 0.05, "all methods": {"on_each_member's_sign": {"agree": 4, "disagree": 0}, "on_each_pair's_order": {"agree": 6, "disagree": 0}}, "HISS against HSE06": {"on_each_member's_sign": {"agree": 4, "disagree": 0}, "on_each_pair's_order": {"agree": 6, "disagree": 0}, "mean_difference": 0.16, "mean_absolute_difference_as_percent_of_the_mean_size": 1.7, "mean_absolute_difference_in_changes_between_members_as_percent_of_their_mean_size": 33.1}, "r²SCAN against HSE06": {"on_each_member's_sign": {"agree": 4, "disagree": 0}, "on_each_pair's_order": {"agree": 6, "disagree": 0}, "mean_difference": 0.845, "mean_absolute_difference_as_percent_of_the_mean_size": 9.0, "mean_absolute_difference_in_changes_between_members_as_percent_of_their_mean_size": 65.2}}}, {"quantity": "the energy that passivation takes up, in eV, with atoms exchanged with their elements and the Fermi level at mid-gap in amorphous HfO₂", "methods_and_checks": ["Plane-wave PAW DFT, with waves that fade out about a cutoff of 510 eV and end at 561, the one k-point (¼, ¼, ¼) and 0.01 eV of Gaussian smearing. The meta-GGA r²SCAN and the screened hybrid HSE06 each relaxed all the atoms, at a fixed lattice. The learned potential PET-MAD proposed the forms. Each defect is in its lowest held charge, and a group such as OH is whole unless a note says otherwise. A layer's band edges are calculated apart, in the same functional on a k-mesh, and lined up by the potential at its inner atoms. They are the bulk material's, and lack a thin layer's confinement, though a monolayer's are those of the lone sheet. A crystal's have r²SCAN's shift from spin–orbit coupling, which nothing else has, and a glass's lie in the tails of its bands. Against 10 measured activation energies of H₂'s reaction with dangling bonds and of the H's loss, with zero-point terms, HSE06 was 0.35 eV off on average (16% of their size). That missed our marks, but beat predicting no change between like cases. The others' mean misses were: HISS 0.36 eV (17%), r²SCAN 0.39 eV (18%). At the Si and Ge of a channel, its barriers counted from H₂ in the gas were on average 0.33 eV too low (21%), and its energies to free an H atom 0.48 eV too high (18%). Some of the measured barriers count from H₂ dissolved in the oxide, which could move that first error by 0.1 eV (6%) either way. Those are all in Si, SiGe, SiC or SiO₂, and no other material's, passivant's or step's energy was checked. r²SCAN's anharmonic X–H stretches were on average 2.6% from 12 measured ones, some of them on free surfaces. That failed our check, as it did no better between like cases than predicting no change. Against 10 measured levels of dangling bonds at Si and SiC under SiO₂, HSE06 was 0.58 eV off on average (28% of the gap). That failed our check, as it did no better between like cases than predicting no change. On Si its +1/0 levels were on average 0.31 eV too low (28%), and its 0/−1 levels 0.13 eV too high (12%). On SiC those of a C adatom over a second-layer C, which may not be the measured centre, were 2.01 eV too high (62%). Against 46 measured levels of main-group defects in bulk crystals, placed in the middle of such stacks' channels, HSE06 gave a value for 43, and was 0.13 eV off on average (7% of the gap). That missed our marks, but beat predicting no change between like cases. Against 24 measured levels of transition metals placed likewise, HSE06 was 0.18 eV off on average (13% of the gap). That passed our check. Against 9 measured levels in insulators, which are less surely assigned, HSE06 gave a value for 7, and was 0.54 eV off on average (8% of the insulator's calculated gap), mostly too low. That missed our marks, but beat predicting no change between like cases. Against 36 measured valence offsets at insulators, HSE06 was 0.73 eV off on average (36% of their size), mostly too low. That missed our marks, but beat predicting no change between like cases. HSE06's isotropic hyperfine couplings were a median of 22% from 9 measured ones. That missed our marks, but beat predicting no change between like cases. For amorphous HfO₂ on amorphous SiO₂, the HSE06 barrier for holes from amorphous HfO₂ into amorphous SiO₂, as a mean over its interfaces, is 0.37 eV (36%) under the median of 2 laboratories' measurements."], "members": [{"member": "at a depth of -0.3 Å (O71, which was bonded to one Hf and one Si)", "note": "At mid-gap HSE06 has the charge +2 when bare, and 0 with the passivant. ", "HSE06": -8.31, "HISS": -8.58, "r²SCAN": -9.27}, {"member": "at a depth of 0.8 Å (O83, which was bonded to two Si and one Hf)", "note": "Bare: In r²SCAN charge +2 lies 1.98 eV lower, by its relaxation alone, once the defect has moved to a site nearby, which isn't counted here. ", "HSE06": -7.28, "HISS": -7.84, "r²SCAN": -7.78}, {"member": "at a depth of 1.5 Å (O44, which was bonded to one Hf and one Si)", "note": "At mid-gap HSE06 has the charge +2 when bare, and 0 with the passivant. ", "HSE06": -8.15, "HISS": -8.41, "r²SCAN": -9.08}, {"member": "at a depth of 5.5 Å (O168, which was bonded to two Si)", "HSE06": -7.68, "HISS": -8.24, "r²SCAN": -8.02}], "agreement": {"margin": 0.05, "all methods": {"on_each_member's_sign": {"agree": 4, "disagree": 0}, "on_each_pair's_order": {"agree": 6, "disagree": 0}}, "HISS against HSE06": {"on_each_member's_sign": {"agree": 4, "disagree": 0}, "on_each_pair's_order": {"agree": 6, "disagree": 0}, "mean_difference": -0.412, "mean_absolute_difference_as_percent_of_the_mean_size": 5.3, "mean_absolute_difference_in_changes_between_members_as_percent_of_their_mean_size": 33.4}, "r²SCAN against HSE06": {"on_each_member's_sign": {"agree": 4, "disagree": 0}, "on_each_pair's_order": {"agree": 6, "disagree": 0}, "mean_difference": -0.682, "mean_absolute_difference_as_percent_of_the_mean_size": 8.7, "mean_absolute_difference_in_changes_between_members_as_percent_of_their_mean_size": 64.3}}}]}